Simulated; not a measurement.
{"formula": "CsSmW2O8", "space_group": "P-3m1", "property": "band gap", "method": {"name": "HSE06, without phonons or spin–orbit coupling, but for the values that name the coupling", "program": "our DFT code"}, "notes": ["Real 4f levels can lie within the gap, and absorb light below it.", "The remaining notes are on the crystal's structure and ground state.", "Sm is calculated as trivalent, with its 4f electrons held in the core, so their moment and levels are left out. Its PAW file is pslibrary's, regenerated with an added f projector that was set by agreement with VASP.", "Sm's empty 4f level may really lie below the conduction band, and narrow the gap.", "The ground state's values with spin–orbit coupling are our DFT code's without it, plus the changes that VASP finds in r²SCAN, since our DFT code can't add it with our PAW files that hold 4f electrons in the core."], "caution": "The crystal's structure or ground state is in some doubt; see the notes after the results.", "structure": {"cell": {"a": 6.098, "c": 8.249}, "sites": [["Cs", "1a", 0, 0, 0], ["Sm", "1b", 0, 0, 0.5], ["W", "2d", "1/3", "2/3", 0.2584], ["O", "2d", "1/3", "2/3", 0.0477], ["O", "6i", 0.1728, 0.8272, 0.3282]], "relaxed_in": "r²SCAN", "starting_structure": "a calculated one from the Open Quantum Materials Database"}, "values": {"band_gap_eV": 6.16, "gap_type": "indirect", "valence_top_at": "M", "conduction_bottom_at": "Γ", "least_direct_gap_eV": 6.25, "least_direct_gap_at": "Γ", "band_gap_with_spin_orbit_eV": 6.05, "least_direct_gap_with_spin_orbit_eV": 6.11}, "ground_state": {"method": "r²SCAN", "program": "our DFT code", "energy_above_hull_meV_per_atom": 44, "band_gap_eV": 5.09, "band_gap_with_spin_orbit_eV": 4.98, "magnetic_order_without_4f_moments": "none"}, "notes_on_the_results": {"notes": ["The gap with spin–orbit coupling is HSE06's, less the 0.11 eV that the coupling takes from the gap in VASP's r²SCAN on this structure. That is only an estimate, and may be too wide, since VASP's band edges weren't searched for. The least direct gap with it is estimated in the same way. The coupling can't be added in our DFT code, since our PAW files with 4f electrons in the core are only scalar-relativistic.", "The remaining notes are on the crystal's structure and ground state.", "The crystal lies 44 meV per atom above another structure of this formula, one from the Materials Project in space group C2/c.", "The ground state's band edges weren't searched for again with spin–orbit coupling, so its gap with that may be too wide."], "on_the_method": {"known_error": "In our tests on 35 oxides of early transition metals to which it gave over 4 eV, HSE06's gap was always wider than the measured one, mostly an edge of absorption, by 1.0 eV on average."}}, "run_times": {"this_property": ["Our DFT code, HSE06 single point with band energies (12 atoms, 18 k-points, bands at 3 k-points): 59 s on 16 vCPUs (Intel Xeon)."]}}